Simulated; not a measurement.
{"formula": "Ba2Ag2TeSF2", "space_group": "P4mm", "property": "band gap under pressure", "method": {"name": "r²SCAN, from cells of slightly less and more volume with the shape and atoms relaxed, at 0 K", "program": "dft", "known_error": "In our tests of r²SCAN on nine mostly stiff crystals without moments, the gap's dE/d ln V was on average 1.0 eV from the measured one and its dE/dP 7 meV per GPa, though a soft crystal's error per GPa can be many times that."}, "notes": ["The slopes leave out spin–orbit coupling, which can change them.", "The remaining notes are on the crystal's structure and ground state.", "r²SCAN puts Cu's and Ag's filled d levels too high, so such a compound's gap is typically 0.6 to 1.1 eV too narrow, and can close.", "With spin–orbit coupling a gap in r²SCAN is usually too narrow, so it needn't be nearer the real one than the gap without."], "structure": {"cell": {"a": 4.389, "c": 9.609}, "sites": [["Ag", "2c", 0.5, 0, 0], ["Ba", "1a", 0, 0, 0.3124], ["Ba", "1b", 0.5, 0.5, 0.6223], ["Te", "1a", 0, 0, 0.8064], ["S", "1b", 0.5, 0.5, 0.1673], ["F", "2c", 0.5, 0, 0.4706]], "relaxed_in": "r²SCAN", "starting_structure": "a calculated one from the Open Quantum Materials Database"}, "values": {"gap_slope_with_pressure_meV_per_GPa": 60.4, "gap_slope_with_log_volume_eV": -3.07, "least_direct_gap_slope_with_log_volume_eV": -3.07, "hydrostatic_bulk_modulus_GPa": 50.8}, "ground_state": {"method": "r²SCAN", "program": "dft", "energy_above_hull_meV_per_atom": 12, "band_gap_eV": 1.79, "band_gap_with_spin_orbit_eV": 1.64, "magnetic_order": "none"}, "notes_on_the_results": {"notes": ["With 2% less and more volume (steps of 0.02 in ln V), and the shape and atoms relaxed, the pressure changes by +1.06 and −0.97 GPa, which is a bulk modulus of 50.8 GPa. Each 1% of volume changes a by 0.24% and c by 0.51%.", "The r²SCAN gap changes by +61 meV when squeezed and by −62 meV when stretched, so dE/d ln V is −3.07 eV and dE/dP is 60.4 meV per GPa.", "The gap stays direct, so the least direct gap has nearly the same slope."]}, "run_times": {"this_property": ["r²SCAN relaxation in a fixed cell, 7 runs (8 atoms, 196 k-points): from 12 s (1 step) to 30 s (3 steps) on 4 vCPUs (AMD EPYC), summing to 2.2 min.", "r²SCAN single point with band energies, 3 runs (8 atoms, bands at 30 k-points): from 9 s to 10 s (both of those: 64 k-points) on 4 vCPUs (AMD EPYC), summing to 28 s.", "Together these used 11 vCPU-minutes."]}}